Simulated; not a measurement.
{"formula": "Ta3Ga2C", "space_group": "P4_132", "property": "optical response and colour of a metal", "method": {"name": "r²SCAN", "program": "dft", "known_error": "In our tests on 21 metals, its reflectance near 633 nm missed the measured one by 4 percentage points in the median, but by 19 to 28 in copper, TiN and AuAl₂, and in an earlier test by 38 in VN."}, "notes": ["The spectrum is that of independent particles, without local fields or spin–orbit coupling. The free electrons' damping isn't calculated, but taken as 0.1 eV. The transitions between bands are smeared by 0.1 eV, and their lifetimes, which would smooth peaks and dips, are left out.", "A reflectance is a flat surface's at normal incidence, and the colour is that of its mirror reflection in daylight. They and ε are means over polarisations. The film is free-standing and has that mean ε, and the sunlight is AM1.5G. The sphere is far smaller than the wavelength, and a value for a range is a mean over photon energy.", "The lowest plasmon is taken as the first energy at which ε₁ rises through zero with an ε₂ under 2, or under 5 if that zero is sharp. The strongest peak of energy loss can lie far higher. Over 8 eV ε₁ often grazes zero, so the plasmon can be many eV wide, and another zero could have counted. Its energy hasn't been tested against measurement."], "structure": {"cell": {"a": 7.029}, "sites": [["Ta", "12d", 0.125, 0.2047, 0.4547], ["Ga", "8c", 0.0691, 0.0691, 0.0691], ["C", "4a", 0.375, 0.375, 0.375]], "relaxed_in": "r²SCAN", "starting_structure": "a guess, made by putting other elements into another crystal's structure, and relaxing or resizing it with learned potentials"}, "values": {"unscreened_plasma_energy_of_free_electrons_eV": 2.09, "lowest_plasmon_eV": 20.12, "interband_onset_eV": null, "reflectance_percent": {"450 nm": 49, "550 nm": 54, "633 nm": 59, "650 nm": 58}, "permittivity_at_633_nm": {"ε1": 4.8, "ε2": 32}, "interband_ε2": {"0.5 eV": 81, "0.75 eV": 42, "1 eV": 27, "1.25 eV": 25, "1.5 eV": 31, "2 eV": 30, "3 eV": 17, "5 eV": 13}, "colour_CIELAB": {"L*": 79, "a*": 1, "b*": 6, "C*": 6}, "sunlight_absorbed_by_an_opaque_piece_percent": 44, "daylight_through_a_10_nm_film_percent": 19, "absorption_of_a_small_sphere_in_water_um2_per_um3": {"400 to 700 nm": 12, "700 to 1350 nm": 3.8}, "mean_interband_ε2_from_800_to_2500_nm": 36}, "ground_state": {"method": "r²SCAN", "program": "dft", "energy_above_hull_meV_per_atom": 50, "magnetic_order": "none"}, "notes_on_the_results": {"notes": ["The mean ε₁ first rises through zero at 0.11 eV, but with an ε₂ of 268 that is too damped to count as a plasmon. The lowest zero that is sharp, or has little loss, is the plasmon at 20.12 eV.", "The mean ε₂ of the transitions between bands is already over 1 at 0.3 eV, the lowest energy that is looked at, so no onset is given. A clear window, in which it stays under 1 just above the plasmon, is looked for only where the plasmon lies under 5 eV.", "The absorption of a small sphere of it in water has no strong, clear peak between 0.5 and 5 eV, but rises to 38 μm² per μm³ by 5 eV. The sphere's plasmon needs ε₁ near −3.5 and a small ε₂."]}, "run_times": {"this_property": ["r²SCAN single point with independent-particle optics (24 atoms, 256 k-points, 305 bands, k·p interpolation between the k-points): 3.5 min on 4 vCPUs (AMD EPYC)."]}}